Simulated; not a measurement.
{"formula": "Sc3AlO", "space_group": "Pm-3m", "property": "Bader charges", "method": {"name": "r²SCAN, with Bader's analysis of the density", "program": "our DFT code", "known_error": "In our tests on over 100 crystals, our DFT code's and VASP's mean charges of an element differed by 0.01 e in the median, and by about 0.3 e at most, in perchlorates, where our DFT code's match a calculation with all the electrons."}, "notes": ["A Bader charge is not an oxidation state: in a salt it's usually smaller, and in an alloy it also counts how the atoms share the space.", "Our own script averages the atoms' charges, and gives any maximum of the density on a bond between two like atoms of a non-metal or metalloid to those atoms.", "Electrons between the atoms, as in an electride, count as an atom's unless the density has a maximum there."], "values": {"mean_charges_e": {"Sc": 1.3, "Al": -2.31, "O": -1.6}, "mean_basin_volumes_Å3": {"Sc": 12.5, "Al": 34.3, "O": 11.8}}, "structure": {"cell": {"a": 4.371}, "sites": [["Sc", "3c", 0, 0.5, 0.5], ["Al", "1a", 0, 0, 0], ["O", "1b", 0.5, 0.5, 0.5]], "relaxed_in": "r²SCAN", "starting_structure": "a calculated one, made by putting other elements into a structure from the Materials Project or the Crystallography Open Database and relaxing it with the learned potential PET-OMat"}, "ground_state": {"method": "r²SCAN", "program": "our DFT code", "energy_above_hull_meV_per_atom": 0, "magnetic_order": "none"}, "run_times": {"this_property": ["Our DFT code, r²SCAN single point with Bader charges (5 atoms, 11×11×11 k-mesh): 4 s on 4 vCPUs (AMD EPYC)."]}}